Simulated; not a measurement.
{"film": "amorphous In–Ga oxide (In:Ga = 1:2)", "defect": "one or two trapped holes", "series": "Trapped holes in amorphous In–Ga oxide (In:Ga = 1:2), from site to site", "method": "Plane-wave PAW DFT in our DFT code, at the one k-point (¼, ¼, ¼) and at the film's own fixed lattice. r²SCAN found the structures, with the middle of a smooth cutoff at 330 eV in the searches and then at 540 eV. HSE06, DD-PBE0 and HISS are single points at those structures, at 510 eV. DD-PBE0 has 1/ε∞ = 0.284 of exact exchange, by the film's calculated ε∞, and HISS is a double range-separated hybrid. An even number of electrons was relaxed without spin, and then tested for a lower magnetic state in r²SCAN, but not in the hybrids. \"HSE06, relaxed\" is no single point, but has each structure converged again in HSE06. At each charge DFT relaxed starting structures about the site. Where a first round of those gave a form of the wanted sort, with an even number of electrons, a learned potential proposed more. The lowest form of that sort was taken, which needn't be the lowest in the cell. Where hops were searched, it then settled, step by step, into any lower minimum that it reaches with its charge kept, either over less than 0.2 eV or, if that minimum is no hop away, by a way no higher than its lowest hop. The film wasn't annealed about it. No atom comes or goes, and charge 0 is the perfect film. At +2 two O are bonded, as a peroxide. The first starts lay within about 3.5 Å of the chosen O, and were followed wherever they relaxed to. At +1 one hole is trapped, within 4.2 Å of the chosen O, and may lie on other atoms. A single hole counts as trapped if two atoms have at least 0.45 of its spin in r²SCAN, by Hirshfeld's moments. r²SCAN tends to spread a hole, and to distort the film too little about it. It may find none where a hybrid would, and the hybrids' single points may bind one too weakly. That, or a missed form, would make the correlation energy U too low. So a hole was also relaxed in HSE06 directly, with the metals pushed back from one O near the defect, and the spin set there. It began from r²SCAN's lowest minimum, or from the form with no hole, and r²SCAN's starts may include its result. In \"HSE06, relaxed\", levels and comparisons between sites take the lower of the two forms, unless that hole went over 4.2 Å away. Where it's over 0.1 eV the lower, those comparisons leave out the other methods' values that involve this charge, as a film's means always do. They leave out those values in every method where HSE06's hole didn't stay at the defect, and r²SCAN's lies over 0.2 eV above one that spread or went elsewhere. A formation energy has the Fermi level at the same method's conduction edge and has Kumagai and Oba's correction for a charge's images. A level (q/q′) is the Fermi level at which those charges' lowest forms tie. Unless they say otherwise, levels are counted from the same method's conduction edge in the perfect cell, with its atoms at rest, so a positive one is in the band. The valence edge is that cell's highest filled level, and a level under it means that the holes would rather be in the band. Two charges' forms may lie at different places, and what is calculated from both then includes the energy of that move. The edges are from a 2×2×2 mesh through Γ. Electrons that spread over more than a quarter of the atoms are the band's, and give no value. Atoms' charges and spins, lengths and harmonic wavenumbers are r²SCAN's, the last with all but the defect's own atoms held. A free energy adds the ideal gases, those atoms' modes and an O₂'s spin states, less the chosen O's three modes for each O of the film that those atoms include or replace, and no other change in the film's vibrations or edges. To see whether the glass itself had relaxed, each of r²SCAN's forms was undone and relaxed, which can miss a gain. A form one hop away wasn't, and may include one. It's the end of a hop that was recorded, and others may end lower. In, Ga and Zn count as bonded to O, F or N within 2.65, 2.35 and 2.5 Å, and to Cl within 0.35 more. Two anions are bonded within 2.1 Å, or 2.3 with Cl. A metal's count of O leaves out an added O₂. Its bond to O is broken or made if it passes that length by 0.15 Å on both sides. Coordinates are in Å from the middle of the defect's anions, or from the O that has most of a lone hole, as are a form's distances to the chosen site and to other forms. The film's change leaves out any atom that is added or taken out, with its bonds.", "film's_making": "The film is modelled by 8 cubic, periodic and stoichiometric cells of 180 atoms, with no surface and no hydrogen of their own. A learned potential cooled each from a melt, at 10 K/ps from 1,900 to 700 K, at no pressure. r²SCAN relaxed the cells to zero pressure, though a cube keeps a shear stress of about 1 GPa, and aged them: it put a vacancy (neutral, and +2) or a proton at each O, or a hydride beside each metal atom, relaxed, undid that and relaxed again, and kept any form that was over 0.04 eV lower with no O–O or metal–metal bond. A wider search can still find lower ones. A sputtered or ALD film isn't made so, and its structure may differ.", "known_errors": "At 30 sites of ten such defects in three compositions, r²SCAN's search was repeated with up to twice the starts and other random shakes. Of their 55 forms, 51 kept their energy within 0.05 eV. The other four differed by 0.3 to 0.5 eV (20 to 35% of r²SCAN's mean gap), two each way, so a search can miss a lower form. In cells four times as large, relaxed again in r²SCAN at the lower cutoff and with no new search, 55 formation energies moved by 0.13 eV, and 39 levels by 0.12 (root mean squares; both about 9% of that gap). Those of charged added O, of two holes and of two trapped electrons moved by up to 0.5. One lone hole spread further there. At the same structures, 16 r²SCAN levels differed in VASP by 0.04 eV, and 47 formation energies by 0.08 (root mean squares; 3 and 6% of that gap). From each method's conduction edge, 27 two-electron levels of added O, and of N, F or Cl in an O's place, lay on average 0.60 eV higher in r²SCAN than in the RPA with G₀W₀'s edge, and 0.42 higher in HSE06 (20 and 14% of G₀W₀'s gap). DD-PBE0's and HISS's differed from the RPA's by 2 and 4% of it (root mean squares).", "lab_check": "No energy or level of this defect in an amorphous film was compared with a measurement, so those and their trends with composition are unchecked. We found no sound measured energy of a peroxide of In, Ga or Zn. In crystals, the enthalpies of making Li₂O₂, SrO₂ and BaO₂ from their metals' oxides and O₂ were compared with measured ones, at 298 K and with r²SCAN's harmonic modes. HSE06's were too high by 0.29 eV for each added O (a root mean square; 49% of their size), which misses our bar of 0.2 eV, DD-PBE0's by 49%, HISS's by 41% and r²SCAN's by 27%. HSE06's changes between metals were off by 17% of the measured changes, within our bar of 50%. In crystalline β-Ga₂O₃ a spin resonance is put down to a hole that traps itself on one O, though that is disputed. r²SCAN's search found none there, which is a miss. HSE06's direct relaxation was added after that, and so doesn't count, but traps one, with its level 0.14 eV (3% of the gap) over the valence edge. HSE06's gap of amorphous InGaZnO₄ is 21% under measured ones, and DD-PBE0's and HISS's are 8 to 9% over.", "cell": {"atoms": "In24 Ga48 O108", "side_Å": 12.97, "film's_density_g/cm³": 5.82}, "site": "cell 3, site 147, an O that was chosen for having the largest share of its cell's highest filled level in r²SCAN", "that_O_in_the_perfect_film": {"its_metals_(and_how_many_O_each_has)": "In at 2.02 Å (6 O), In at 2.08 Å (6 O), In at 2.12 Å (6 O)", "Bader_charge_e": -1.28, "electron's_potential_energy_over_the_mean_at_O_eV": 0.79, "atoms_within_3.5_Å_of_it_xyz": "O 0.00 0.00 0.00; In -0.86 1.67 -0.72; In 0.33 -1.89 -0.80; In 1.03 0.62 1.74; O -0.37 -2.47 1.13; O 2.47 1.22 0.05; O 0.22 2.59 1.25; Ga -1.65 -1.41 1.93; O -0.76 -0.07 2.81; O -2.83 -0.69 0.77; O 0.97 -1.32 -2.67; O 2.53 -1.88 -0.34; O -0.92 1.25 -2.81; O 1.96 -1.15 2.47; Ga 3.32 -0.26 -0.58; O -2.92 1.29 -1.11"}, "cell's_gap_eV": {"r²SCAN": 1.88, "HSE06": 2.96, "DD-PBE0": 3.99, "HISS": 3.95, "HSE06, relaxed": 3.03}, "calculated_static_permittivity_in_the_correction": 12.8, "charges": [{"charge": "+2", "starting_structures": "51, of which 1 shared their charge with a band, or had no bond to hold it", "it_is": "a peroxide ion", "bonds": ["O–O at 1.501 Å"], "its_anions": [{"atom": "O", "its_metals_(and_how_many_O_each_has)": "Ga at 1.90 Å (4 O), In at 2.63 Å (7 O)", "Bader_charge_e": -0.72}, {"atom": "O", "its_metals_(and_how_many_O_each_has)": "In at 2.16 Å (6 O), In at 2.34 Å (7 O), In at 2.34 Å (6 O)", "Bader_charge_e": -0.71}], "from_the_chosen_site_Å": 1.29, "film's_change": {"furthest_move": "O by 0.80 Å", "move_over_0.5_Å": "2 O and 1 In", "bonds_broken": "1 Ga–O", "bonds_made": "1 In–O"}, "atoms_within_3.5_Å_xyz": "O 0.64 0.36 -0.13; O -0.64 -0.36 0.13; Ga 2.05 -0.85 -0.51; In -0.22 0.22 2.35; In -1.98 1.17 -0.60; O -0.94 2.03 1.38; In -0.79 -2.53 -0.74; O 1.33 -2.49 -0.19; O -0.14 -1.85 -2.53; Ga 0.15 3.15 0.29; O -0.63 2.83 -1.38; O 0.75 -1.65 2.65; O -2.00 0.64 -2.66; O 1.94 0.64 2.76; O -1.49 -2.87 1.19; O 2.41 -0.82 -2.33; O 3.46 -0.14 0.46", "its_own_atoms'_wavenumbers_cm⁻¹": [860, 529, 446, 326, 218, 153], "formation_energy_eV": {"r²SCAN": 3.41, "HSE06": 3.83, "DD-PBE0": 4.74, "HISS": 4.84, "HSE06, relaxed": 3.85}, "of_which_the_images'_correction_in_r²SCAN_eV": 0.44}, {"charge": "+1", "starting_structures": "11, of which 2 trapped their charge on other atoms", "atoms_with_at_least_0.1_of_the_hole's_spin": [{"atom": "O", "its_metals_(and_how_many_O_each_has)": "In at 2.09 Å (6 O), In at 2.19 Å (6 O), In at 2.21 Å (6 O)", "Bader_charge_e": -0.93, "spin": 0.57}, {"atom": "O", "its_metals_(and_how_many_O_each_has)": "Ga at 1.84 Å (4 O), Ga at 2.08 Å (6 O), In at 2.32 Å (6 O)", "Bader_charge_e": -1.17, "spin": 0.26, "from_the_first_Å": 2.39}], "from_the_chosen_site_Å": 0.21, "film's_change": {"furthest_move": "In by 0.23 Å"}, "atoms_within_3.5_Å_xyz": "O 0.00 0.00 0.00; In -1.04 1.66 -0.73; In 0.16 -2.02 -0.84; In 0.83 0.63 1.95; O 2.13 1.08 0.07; O -0.55 -2.45 1.10; O 0.01 2.53 1.24; O -1.00 -0.11 2.78; O 2.32 -1.98 -0.32; O 0.80 -1.37 -2.65; Ga -1.88 -1.49 1.95; O -2.95 -0.71 0.71; Ga 3.09 -0.35 -0.56; O -1.08 1.16 -2.79; O 1.74 -1.21 2.51", "formation_energy_eV": {"r²SCAN": 1.93, "HSE06": 2.4, "DD-PBE0": 2.88, "HISS": 3.02, "HSE06, relaxed": 2.41}, "of_which_the_images'_correction_in_r²SCAN_eV": 0.11, "the_hole_as_it_relaxed_in_HSE06_directly,_with_that_method's_lengths_and_spins": {"atoms_with_at_least_0.1_of_the_hole's_spin": [{"atom": "O", "its_metals_(and_how_many_O_each_has)": "In at 2.10 Å (6 O), In at 2.22 Å (6 O), In at 2.23 Å (6 O)", "spin": 0.72}, {"atom": "O", "its_metals_(and_how_many_O_each_has)": "Ga at 1.83 Å (4 O), Ga at 2.05 Å (6 O), In at 2.28 Å (6 O)", "spin": 0.18, "from_the_first_Å": 2.39}], "from_the_chosen_site_Å": 0.19, "from_the_other_charges'_forms_Å": {"+2": 1.1}, "film's_change": {"furthest_move": "In by 0.21 Å"}, "formation_energy_eV": {"HSE06, relaxed": 2.41}}}], "between_the_charges'_forms_in_r²SCAN_Å": {"+2 and +1": 1.1}, "levels_from_the_conduction_edge_eV": {"(+2/0)": {"r²SCAN": -1.71, "HSE06": -1.91, "DD-PBE0": -2.37, "HISS": -2.42, "HSE06, relaxed": -1.93}, "(+2/+1)": {"r²SCAN": -1.48, "HSE06": -1.43, "DD-PBE0": -1.86, "HISS": -1.82, "HSE06, relaxed": -1.44}, "(+1/0)": {"r²SCAN": -1.93, "HSE06": -2.4, "DD-PBE0": -2.88, "HISS": -3.02, "HSE06, relaxed": -2.41}}, "those_levels_over_the_valence_edge_eV": {"(+2/0)": {"r²SCAN": 0.17, "HSE06": 1.05, "DD-PBE0": 1.63, "HISS": 1.53, "HSE06, relaxed": 1.1}, "(+2/+1)": {"r²SCAN": 0.39, "HSE06": 1.53, "DD-PBE0": 2.14, "HISS": 2.13, "HSE06, relaxed": 1.59}, "(+1/0)": {"r²SCAN": -0.05, "HSE06": 0.56, "DD-PBE0": 1.12, "HISS": 0.94, "HSE06, relaxed": 0.62}}, "correlation_energy_U,_the_second_electron's_level_less_the_first's_eV": {"r²SCAN": -0.44, "HSE06": -0.97, "DD-PBE0": -1.02, "HISS": -1.2, "HSE06, relaxed": -0.97}, "notes": ["In r²SCAN the level (+1/0) is under the valence edge, so that charge's holes would rather be in the band."], "note_on_the_runs": "A run of rough relaxations has up to four, with the time of all and the steps of the longest.", "run_times": ["rough r²SCAN relaxations of a search, in our DFT code, 26 runs (180 atoms): 72 to 1,878 s each on 4 vCPUs (AMD EPYC, Intel Xeon).", "relaxations with a learned potential, and not DFT (180 atoms): 7 s on one shared H100.", "r²SCAN relaxation and single point, in our DFT code, 3 runs (180 atoms): 154 to 303 s each on 8 vCPUs (AMD EPYC).", "single points in HSE06, DD-PBE0, HISS, with the search for lower states, in our DFT code, 2 runs (180 atoms): 41 to 98 s each on one H100.", "HSE06 relaxation and single point, in our DFT code, 3 runs (180 atoms): 24 to 60 s each on one H100.", "r²SCAN force constants by finite differences, in our DFT code, 2 runs (180 atoms): 290 to 410 s each on 8 vCPUs (AMD EPYC, Intel Xeon).", "rough r²SCAN relaxations of a search, in our DFT code (180 atoms): 57 s on 8 vCPUs (AMD EPYC).", "single points in HSE06, DD-PBE0, HISS, with the search for lower states, in our DFT code (180 atoms): 37 s on one H200.", "HSE06 relaxation and single point, in our DFT code (180 atoms): 19 s on one H200.", "single points in r²SCAN, HSE06, DD-PBE0, HISS, with the search for lower states, in our DFT code (180 atoms): 122 s on one H200.", "single points in HSE06, with the search for lower states, in our DFT code (180 atoms): 35 s on one H200."]}